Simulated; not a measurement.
{"material": "ZnO with Al on 4.17% of the cation sites and compensating vacancies on 2.08% of the cation sites, stress-free", "series": ["ZnO with 2 X on cation sites and 1 cation vacancy, in a cell of 48 formula units, stress-free: the element X changes", "ZnO with 2n Al on cation sites and n cation vacancies, in a cell of 48 formula units, stress-free: the number n changes"], "method": "Plane-wave PAW DFT in our DFT code, with static nuclei, in a neutral periodic cell of 48 formula units, Zn45Al2O48. Structures were searched with the learned potential PET-MAD, which also proposed the steps, and relaxed on r²SCAN+rVV10's forces at the k-point (¼, ¼, ¼). Values in r²SCAN, PBEsol and LDA are each relaxed again in that functional, on its own lattice, and HSE06's are single points on the r²SCAN+rVV10 structures. Energies, gaps and charges are taken on four k-points that include Γ, after a search for lower electronic states, which also tries spin in the main method, and in the others if the gap is narrow. A gap is between the last filled and the first empty level there, a defect's included. The smooth cutoff is centred at 570 eV, or 510 eV in HSE06. The cell's size and c/a are free, and it keeps its hexagonal shape. The cations are in one fixed quasi-random arrangement. Coordinations are Hoppe's effective ones, with their weighted bond lengths. The dopants' and vacancies' sites aren't searched again in the reversed state, so it can differ in energy. Uniform reversal is a climbing elastic band on which the columns of atoms along c are held in step. The atoms are otherwise free. A barrier is its top over the starting state. That top wasn't tested for a second unstable direction, so a lower way may lie beside it. The polarisation is half the charge that a reversal moves along c, by Berry phases. Those phases, and the images' and the reversed state's energies, are at (¼, ¼, ¼). The steepest slope is the field along c at which the band's own path would run downhill throughout. Nothing is relaxed in a field, so it only estimates the intrinsic coercive field. Real films switch by nuclei and moving walls, at lower fields. The free path holds no atoms, and its barrier depends on the cell's size. It was searched with PET-MAD, on which its way between the saddles rests. The other methods have only the saddle that is highest in the main one.", "known_errors": ["The checks against measurements give mean differences, for r²SCAN+rVV10 unless another method is named. Our marks were set beforehand. A value's is in brackets, and changes between compositions or stresses have to be within 50% of their size, with 80% going the right way.", "The polarisation, against the remanent one of AlScN, AlBN, AlYN, AlGdN, GaScN and ZnMgO films: 7% off on 15 values (mark 10%); the changes are 37% off; 6 of 6 go the right way. This met our marks.", "The steepest slope of a uniform reversal's energy against its polarisation, in stress-free cells, against alloy films' coercive fields: 4.0 times as large on 9 values (mark 50%). This missed our marks. In clamped AlScN it's 6 times. Films switch by nuclei and moving walls.", "That slope's relative changes, against those of coercive fields: the changes are 39% off; 12 of 14 go the right way. This met our marks.", "Barriers have no measured values. Other dopants weren't checked, nor the effects of vacancies.", "VASP's r²SCAN+rVV10 differs by 1% on 6 barriers (of 228 meV per formula unit on average).", "In undoped crystals, on 24 barriers (of 409 meV per formula unit on average), the differences from the RPA are 3% for r²SCAN+rVV10, 4% for r²SCAN, 8% for PBEsol, 4% for LDA and 2% for HSE06.", "The free path is searched twice, the second time harder, and the lower sound one is kept. ", "Our DFT code warns that the Berry phases' mesh is coarse, but 2×2×4 k-points changed 7 polarisations by 0.2% at most.", "Another quasi-random arrangement of the dopants changed 12 uniform barriers by 4% on average, and 19 meV per formula unit at most."], "starting_state": {"r²SCAN+rVV10": {"a_A": 3.218, "c_A": 5.18, "c_over_a": 1.61, "mean_u": 0.3803, "least_and_most_buckling_of_a_column_A": [0.45, 0.74], "volume_per_cation_site_A3": 23.22, "by_element": {"Zn": {"coordination": 4.0, "bond_A": 1.965, "bader_charge_e": 1.29}, "Al": {"coordination": 4.0, "bond_A": 1.779, "bader_charge_e": 2.56}, "O": {"coordination": 3.9, "bond_A": 1.952, "bader_charge_e": -1.32}}}, "gap_eV": {"r²SCAN+rVV10": 1.02, "HSE06": 2.3}}, "uniform_reversal": {"by the layered hexagonal structure": {"motion": "Each buckled layer flattens, and buckles the other way.", "barrier_meV_per_formula_unit": {"r²SCAN+rVV10": 94.5, "r²SCAN": 105.0, "PBEsol": 105.2, "LDA": 106.1, "HSE06": 115.6}, "polarisation_uC_per_cm2": {"r²SCAN+rVV10": 85.5, "r²SCAN": 84.9, "PBEsol": 85.6, "LDA": 88.2}, "steepest_slope_as_a_field_there_and_back_MV_per_cm": {"r²SCAN+rVV10": [15.8, 17.1], "r²SCAN": [17.5, 18.6], "PBEsol": [16.6, 18.4], "LDA": [17.3, 19.0]}, "reversed_state's_energy_meV_per_formula_unit": {"r²SCAN+rVV10": 0.4, "r²SCAN": 0.2, "PBEsol": 0.1, "LDA": 0.2}, "r²SCAN+rVV10": {"anions'_mean_travel_against_the_cations_A": 1.242, "effective_charge_of_an_anion_over_that_travel_e": -2.0, "images": {"charge_switched_uC_per_cm2": [0.0, 5.9, 13.5, 24.5, 40.9, 65.3, 100.1, 117.7, 133.3, 147.0, 157.2, 164.9, 171.0], "energy_meV_per_formula_unit": [0.0, 6.3, 22.9, 46.6, 71.6, 88.8, 94.8, 90.1, 74.9, 49.6, 24.9, 7.1, 0.4], "largest_force_left_eV_per_A": 0.03}}, "top": {"r²SCAN+rVV10": {"a_A": 3.393, "c_A": 4.466, "c_over_a": 1.316, "mean_u": 0.5172, "least_and_most_buckling_of_a_column_A": [-0.09, -0.04], "volume_per_cation_site_A3": 22.26, "by_element": {"Zn": {"coordination": 4.3, "bond_A": 2.011, "bader_charge_e": 1.31}, "Al": {"coordination": 4.4, "bond_A": 1.845, "bader_charge_e": 2.58}, "O": {"coordination": 4.2, "bond_A": 1.999, "bader_charge_e": -1.34}}}, "gap_eV": {"r²SCAN+rVV10": 1.4, "HSE06": 2.72}}}}, "lowest_free_path_found": {"search": "PET-MAD relaxed 10 paths, towards 1 reversed state. The one that was kept, by its r²SCAN+rVV10 top, began as the route by the layered hexagonal structure, taken by single columns. It has 22 high summits in PET-MAD, of which r²SCAN+rVV10 refined 1.", "barrier_meV_per_formula_unit": {"r²SCAN+rVV10": 52.6, "r²SCAN": 47.7, "PBEsol": 46.3, "LDA": 52.9, "HSE06": 41.4}, "r²SCAN+rVV10": {"barrier_eV_per_cell": 2.52, "barrier_over_the_lowest_uniform_one": 0.56, "columns_at_the_top": {"under a fifth of the way": 10, "on their way": 2, "over four fifths of the way": 12}}, "top": {"r²SCAN+rVV10": {"a_A": 3.243, "c_A": 5.199, "c_over_a": 1.603, "mean_u": 0.5113, "least_and_most_buckling_of_a_column_A": [-0.73, 0.72], "volume_per_cation_site_A3": 23.68, "by_element": {"Zn": {"coordination": 3.9, "bond_A": 1.962, "bader_charge_e": 1.29}, "Al": {"coordination": 4.0, "bond_A": 1.779, "bader_charge_e": 2.56}, "O": {"coordination": 3.8, "bond_A": 1.949, "bader_charge_e": -1.32}}}, "gap_eV": {"r²SCAN+rVV10": 1.27, "HSE06": 2.58}}}, "changes": {"from": "ZnO, stress-free", "the barrier to uniform reversal by the layered hexagonal structure, in meV per formula unit": {"r²SCAN+rVV10": -13.1, "r²SCAN": -13.8, "PBEsol": -16.5, "LDA": -18.3, "HSE06": -15.6, "methods_agree_on_the_sign": "yes"}, "the barrier on the lowest free path found, in meV per formula unit": {"r²SCAN+rVV10": -14.3, "r²SCAN": -14.2, "PBEsol": -13.5, "LDA": -14.3, "HSE06": -14.3, "methods_agree_on_the_sign": "yes"}, "the polarisation that reverses by the layered hexagonal structure, in μC/cm²": {"r²SCAN+rVV10": 0.1, "r²SCAN": 0.0, "PBEsol": 0.0, "LDA": -0.1, "methods_agree_on_the_sign": "too close to tell"}}, "r²SCAN+rVV10_structure_at_the_top_by_the_layered_hexagonal_structure": {"cell_A": [[10.179, 0.0, 0.0], [0.0, 11.753, 0.0], [0.0, 0.0, 8.932]], "fractional_positions": {"Zn": "0.9973 0.9985 0.9649; 0.1661 0.2482 0.9660; 0.9991 0.1640 0.2172; 0.1669 0.4151 0.2154; 0.9996 0.9973 0.4661; 0.1692 0.2468 0.4656; 0.9996 0.1651 0.7142; 0.1682 0.4157 0.7153; 0.0014 0.5001 0.9651; 0.1676 0.7510 0.9641; 0.9991 0.6677 0.2154; 0.1680 0.9179 0.2115; 0.0023 0.4997 0.4653; 0.1686 0.7536 0.4667; 0.0017 0.6668 0.7145; 0.1685 0.9190 0.7213; 0.3400 0.9974 0.9812; 0.5016 0.2508 0.9648; 0.3356 0.1672 0.2123; 0.5016 0.4196 0.2160; 0.4998 0.2483 0.4667; 0.3344 0.1650 0.7215; 0.4990 0.4172 0.7145; 0.3335 0.5015 0.9652; 0.5009 0.7556 0.9838; 0.3325 0.6665 0.2145; 0.3334 0.5026 0.4650; 0.4966 0.7615 0.4439; 0.3374 0.6695 0.7149; 0.4999 0.9170 0.7157; 0.6594 0.9965 0.9859; 0.8327 0.2492 0.9649; 0.6674 0.1676 0.2146; 0.8344 0.4179 0.2152; 0.6564 0.9965 0.4432; 0.8321 0.2482 0.4655; 0.6666 0.1624 0.7157; 0.8351 0.4159 0.7148; 0.6675 0.5014 0.9599; 0.8321 0.7486 0.9597; 0.8319 0.9130 0.2147; 0.6668 0.4995 0.4698; 0.8343 0.7503 0.4693; 0.6629 0.6687 0.7077; 0.8279 0.9183 0.7147", "Al": "0.3336 0.0004 0.4557; 0.6676 0.6637 0.2201", "O": "0.9993 0.9964 0.2266; 0.1667 0.2491 0.2254; 0.0005 0.1652 0.4734; 0.1687 0.4146 0.4750; 0.9985 0.9978 0.7219; 0.1671 0.2488 0.7237; 0.9995 0.1651 0.9752; 0.1675 0.4155 0.9731; 0.0012 0.5009 0.2243; 0.1656 0.7512 0.2252; 0.0018 0.6681 0.4727; 0.1782 0.9227 0.4772; 0.0012 0.5004 0.7235; 0.1672 0.7511 0.7228; 0.0002 0.6676 0.9745; 0.1693 0.9192 0.9734; 0.3234 0.0060 0.2507; 0.5005 0.2532 0.2257; 0.3351 0.1557 0.4769; 0.5000 0.4166 0.4728; 0.3308 0.0018 0.7044; 0.4998 0.2513 0.7232; 0.3345 0.1642 0.9747; 0.5017 0.4184 0.9749; 0.3325 0.4991 0.2240; 0.5105 0.7293 0.2206; 0.3348 0.6697 0.4726; 0.4849 0.9236 0.4852; 0.3337 0.5016 0.7236; 0.5036 0.7481 0.7245; 0.3335 0.6680 0.9742; 0.4967 0.9161 0.9560; 0.6759 0.0044 0.2196; 0.8347 0.2527 0.2245; 0.6656 0.1649 0.4750; 0.8338 0.4171 0.4741; 0.6662 0.9995 0.7265; 0.8335 0.2500 0.7235; 0.6662 0.1671 0.9726; 0.8331 0.4176 0.9732; 0.6699 0.5090 0.2259; 0.8227 0.7415 0.2251; 0.6653 0.6682 0.4467; 0.8301 0.9155 0.4733; 0.6674 0.5035 0.7208; 0.8303 0.7468 0.7210; 0.6691 0.6651 0.0010; 0.8330 0.9133 0.9736"}}, "run_times": ["one route's r²SCAN+rVV10 relaxations and elastic bands in our DFT code, with starts and steps from PET-MAD (95 atoms): 615 s on 8 vCPUs (AMD EPYC 9755).", "a search for paths with PET-MAD, and its r²SCAN+rVV10 saddles in our DFT code, 2 runs (95 atoms): 2,392 to 4,440 s each on 16 vCPUs (AMD EPYC 9755, Intel Xeon Platinum 8488C).", "r²SCAN+rVV10 single points in our DFT code, with a search for lower electronic states and Bader charges (95 atoms): 665 s on 8 vCPUs (AMD EPYC 9755).", "the phases, bands and saddle relaxed again in r²SCAN, in our DFT code, with steps from PET-MAD (95 atoms): 558 s on 8 vCPUs (AMD EPYC 9755).", "r²SCAN single points in our DFT code, with a search for lower electronic states (95 atoms): 174 s on 8 vCPUs (AMD EPYC 9755).", "the phases, bands and saddle relaxed again in PBEsol, in our DFT code, with steps from PET-MAD (95 atoms): 461 s on 8 vCPUs (AMD EPYC 9755).", "PBEsol single points in our DFT code, with a search for lower electronic states (95 atoms): 279 s on 8 vCPUs (AMD EPYC 9755).", "the phases, bands and saddle relaxed again in LDA, in our DFT code, with steps from PET-MAD (95 atoms): 396 s on 8 vCPUs (AMD EPYC 9755).", "LDA single points in our DFT code, with a search for lower electronic states (95 atoms): 336 s on 8 vCPUs (AMD EPYC 9755).", "HSE06 single points in our DFT code, with a search for lower electronic states (95 atoms): 39 s on one H100.", "r²SCAN+rVV10 single points in our DFT code, with a search for lower electronic states and Berry phases (95 atoms): 294 s on 8 vCPUs (Intel Xeon 6975P-C).", "r²SCAN single points in our DFT code, with a search for lower electronic states and Berry phases (95 atoms): 285 s on 8 vCPUs (AMD EPYC 9755).", "PBEsol single points in our DFT code, with a search for lower electronic states and Berry phases (95 atoms): 168 s on 8 vCPUs (AMD EPYC 9755).", "LDA single points in our DFT code, with a search for lower electronic states and Berry phases (95 atoms): 223 s on 8 vCPUs (AMD EPYC 9755)."]}